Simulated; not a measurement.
{"formula": "RbBaTaO4", "space_group": "P2_1/m", "property": "band gap", "method": {"name": "HSE06, without phonons or spin–orbit coupling, but for the values that name the coupling", "program": "dft"}, "notes": ["The change that spin–orbit coupling makes to the gap is from HSE06 made self-consistent with it."], "structure": {"cell": {"a": 6.918, "b": 6.257, "c": 8.109, "beta": 90.04}, "sites": [["Rb", "2e", 0.1098, 0.25, 0.3652], ["Ba", "2e", 0.3108, 0.25, 0.9109], ["Ta", "2e", 0.812, 0.25, 0.8576], ["O", "2e", 0.9336, 0.25, 0.059], ["O", "2e", 1.0053, 0.25, 0.6984], ["O", "4f", 0.3542, 0.5178, 0.1566]], "relaxed_in": "r²SCAN+rVV10", "starting_structure": "a calculated one from the Alexandria database"}, "values": {"band_gap_eV": 5.18, "gap_type": "direct", "valence_top_at": "Γ", "conduction_bottom_at": "Γ", "least_direct_gap_eV": 5.18, "band_gap_with_spin_orbit_eV": 5.17, "least_direct_gap_with_spin_orbit_eV": 5.17}, "ground_state": {"method": "r²SCAN+rVV10", "program": "dft", "energy_above_hull_meV_per_atom": 145, "band_gap_eV": 4.19, "band_gap_with_spin_orbit_eV": 4.18, "magnetic_order": "none"}, "notes_on_the_results": {"on_the_method": {"known_error": "In our tests on 35 oxides of early transition metals to which it gave over 4 eV, HSE06's gap was always wider than the measured one, mostly an edge of absorption, by 1.0 eV on average."}}, "run_times": {"this_property": ["HSE06 single point with band energies, 2 runs (14 atoms): 10 s (12 k-points, bands at 1 k-point) and 16 s (3×3×3 k-mesh, bands at 8 k-points) on 16 vCPUs (Intel Xeon).", "HSE06+SOC single point with band energies (14 atoms, 12 k-points, bands at 1 k-point): 75 s on 16 vCPUs (Intel Xeon).", "Together these used 27 vCPU-minutes."]}}